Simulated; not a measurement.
{"formula": "C4H4AgF4N2NbO", "space_group": "Cmce", "property": "band gap under pressure", "method": {"name": "r²SCAN+rVV10, from cells of slightly less and more volume with the shape and atoms relaxed, at 0 K", "program": "dft", "known_error": "In our tests of r²SCAN on nine mostly stiff crystals without moments, the gap's dE/d ln V was on average 1.0 eV from the measured one and its dE/dP 7 meV per GPa, though a soft crystal's error per GPa can be many times that."}, "notes": ["Its molecules, chains or layers are only weakly bound to one another, so the modulus, and any slope per GPa, is rough.", "The remaining notes are on the crystal's structure and ground state.", "r²SCAN+rVV10 puts Cu's and Ag's filled d levels too high, so such a compound's gap is typically 0.6 to 1.1 eV too narrow, and can close."], "caution": "Some of these results are doubtful; see the notes after them.", "values": {"gap_slope_with_pressure_meV_per_GPa": -118, "gap_slope_with_log_volume_eV": 3.27, "least_direct_gap_slope_with_log_volume_eV": 3.27, "hydrostatic_bulk_modulus_GPa": 27.7}, "structure": {"cell": {"a": 14.135, "b": 7.685, "c": 14.794}, "sites": [["Ag", "8f", 0, 0.2295, 0.0267], ["Nb", "8f", 0, 0.038, 0.7434], ["C", "16g", 0.1899, 0.2252, 0.4315], ["C", "16g", 0.2132, 0.2149, 0.0816], ["O", "8f", 0, 0.2326, 0.2191], ["N", "16g", 0.153, 0.2399, 0.013], ["H", "16g", 0.1414, 0.2043, 0.3761], ["H", "16g", 0.184, 0.1856, 0.1476], ["F", "8f", 0, 0.0449, 0.3801], ["F", "8f", 0, 0.0654, 0.8734], ["F", "16g", 0.135, 0.0086, 0.7444]], "relaxed_in": "r²SCAN+rVV10", "starting_structure": "a measured one from the Crystallography Open Database"}, "ground_state": {"method": "r²SCAN+rVV10", "program": "dft", "energy_above_hull_meV_per_atom": 202, "band_gap_eV": 1.5, "magnetic_order": "none"}, "notes_on_the_results": {"notes": ["With 2% less and more volume (steps of 0.02 in ln V), and the shape and atoms relaxed, the pressure changes by +0.58 and −0.53 GPa, which is a bulk modulus of 27.7 GPa. Each 1% of volume changes a by 0.17%, b by 0.43% and c by 0.40%.", "The r²SCAN+rVV10 gap changes by −67 meV when squeezed and by +64 meV when stretched, so dE/d ln V is 3.27 eV and dE/dP is −117.9 meV per GPa.", "The gap stays direct, so the least direct gap has nearly the same slope.", "In this method a strain lowers the structure's energy, so it is mechanically unstable, and these results are for it with its symmetry kept."]}, "run_times": {"this_property": ["r²SCAN+rVV10 relaxation in a fixed cell, 6 runs (68 atoms, 48 k-points): from 22 s (1 step) to 76 s (8 steps) on 16 vCPUs (AMD EPYC), summing to 5.8 min.", "r²SCAN+rVV10 single point with band energies, 3 runs (68 atoms, 18 k-points, bands at 22 k-points): 19 to 21 s each on 16 vCPUs (AMD EPYC), summing to 59 s.", "Together these used 1.8 vCPU-hours."]}}